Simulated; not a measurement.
{"material": "amorphous SiO₂/largely crystalline HfO₂ with an oxide layer of 50% Mg and 50% Zr", "family": "dipole layers between amorphous silica and largely crystalline hafnia", "design": {"dopant": "Zr", "codopant": "Mg", "share": 50}, "added_cations_1e14_per_cm2": {"Mg": 3.63, "Zr": 3.63}, "method": "Learned potentials made this structure. NEP89 quenched the two films, and PET-MAD relaxed them, and then, with every mass set to 25 u, melted the middle of the stack at 5000 K, held it at 3200 K for 4.5 ps, cooled it to 1400 K in 9 ps and then to 100 K, and relaxed it. r²SCAN at 500 eV (PAW, Γ point, dipole correction) then relaxed it for up to 12 steps, towards 0.12 eV/Å. Atoms tagged 0 stayed where the potentials put them, and those tagged 2 moved as one body. The undoped stacks' and crystalline oxides' values were calculated beforehand in the DFT code, with the same PAW files. A threshold shift is the vacuum step of a blank, which is the same stack with a layer of HfO₂, less this stack's.", "check_against_measurements": "This method missed its check: for six elements, differences between mean shifts were 0.32 V off, where 0.25 was allowed and predicting no change gives 0.44. That supports a large change's direction, and not its size. The other quantities are unchecked. No measured shift was compared for Zr.", "limits": "There is no silicon channel, gate metal or fixed charge, and the layer was put at the interface by hand. The potentials have no explicit long-range electrostatics. PET-MAD's energies favour large dipoles more than r²SCAN's do, so it probably exaggerates differences between layers. The slab's free faces can set its gap. The melt's height is fixed by an assumed volume for each oxide, which the added thickness mostly repeats.", "note": "This is one small glass. Its step scatters from glass to glass by 0.6 to 1.2 V, depending on the layer, so only the mean of many is a prediction. A state's shares are as the DFT code divides it among the atoms, and another division would give other shares.", "zero_of_the_shifts": "The blank only adds HfO₂ to HfO₂, which should shift nothing, yet its vacuum step lies 0.26 ± 0.05 V from that of the stack with no layer, for an unknown cause. So the zero of these shifts is unsure by about that much, and those from the blank were mostly more negative than the measured ones. This layer's mean shift is negative from the blank and positive from the stack with no layer, so the calculation doesn't show which way it moves a threshold.", "threshold_shift_of_all_cells_V": {"mean": -0.186, "standard_error": 0.068, "cells": 127, "mean_from_the_stack_with_no_layer": 0.075}, "r2SCAN": {"vacuum_step_hafnia_less_silica_eV": -1.281, "slab_gap_eV": 4.401, "highest_filled_state_shares": {"O": 0.95, "Si": 0.0, "Hf": 0.05, "Zr": 0.0, "Mg": 0.0}, "lowest_empty_state_shares": {"O": 0.32, "Si": 0.01, "Hf": 0.11, "Zr": 0.56, "Mg": 0.01}, "threshold_shift_V": -0.722, "largest_force_left_eV_per_angstrom": 0.107, "dopants": {"Mg": {"effective_coordination_number": 4.07, "oxygen_bond_angstrom": 2.003, "share_of_its_oxygens_on_Si": 0.62, "share_of_its_oxygens_on_Hf": 0.31}, "Zr": {"effective_coordination_number": 5.73, "oxygen_bond_angstrom": 2.115, "share_of_its_oxygens_on_Si": 0.71, "share_of_its_oxygens_on_Hf": 0.38}}, "Si_O_Si_bridges": 37, "oxygens_on_one_Si": 22, "O_O_bonds": 0}, "structure_from_the_learned_potentials": {"cell_angstrom": [10.5, 10.5, 29.0], "elements": "O O Si O Si Si Si O O O O Si O O O O O O O Si O Si O Si O Si Si O O Si O Si O O O O O Si O O Si O Si Si O O Si O O O O Si Si O O O Si O Si O O O O O O O O Si O Si Si O Hf O O Hf O Hf O O Hf O Hf O O O O O Hf Hf O O Hf O O O O Hf O O Hf O O O O O O O Hf Hf O O O O Hf O Hf O Hf Hf O O Hf Hf Hf O O Hf O O Hf O Hf O O O O Hf O Hf O O O O O Zr O Mg O Zr O Mg Mg O O O O Zr O O O O Zr Mg", "tags": "01110001101101101001010101101101101111000100010111111011000110001001110122111111122221211221121121211211112212212122222112221121222221112211212111111111111111111111", "positions_angstrom": [[1.367, 3.552, 9.063], [3.341, 3.244, 10.789], [6.904, 4.878, 9.567], [6.316, 1.29, 13.969], [2.68, 0.043, 7.268], [1.785, 3.06, 7.566], [7.221, 2.867, 5.951], [4.086, 9.637, 13.097], [8.878, 9.294, 11.06], [1.906, 1.447, 7.5], [6.212, 9.508, 11.415], [4.877, 8.757, 11.98], [5.672, 4.278, 8.655], [8.985, 1.001, 14.06], [5.31, 7.35, 12.615], [3.459, 10.0, 8.614], [7.816, 3.042, 15.353], [0.466, 3.497, 6.641], [2.461, 7.602, 8.593], [7.728, 1.996, 14.093], [6.526, 1.433, 5.55], [9.854, 6.42, 16.512], [8.234, 2.994, 7.304], [7.514, 9.999, 10.592], [9.153, 5.465, 6.574], [5.908, 5.874, 12.337], [7.255, 2.511, 11.271], [6.089, 9.77, 6.784], [7.746, 1.075, 10.821], [3.795, 8.357, 16.232], [8.081, 5.749, 8.892], [10.451, 8.981, 10.847], [0.942, 3.0, 11.78], [5.876, 3.805, 6.164], [0.404, 3.695, 14.519], [0.044, 7.356, 10.887], [6.303, 5.797, 10.748], [1.812, 3.746, 10.612], [10.291, 7.312, 7.887], [7.688, 7.738, 7.362], [4.943, 3.433, 7.475], [0.058, 9.518, 14.643], [8.811, 6.591, 7.695], [9.366, 3.856, 6.421], [3.839, 0.305, 6.12], [3.838, 8.462, 10.751], [5.399, 0.698, 6.516], [5.682, 2.547, 11.509], [1.809, 5.367, 10.836], [7.069, 5.526, 13.357], [10.097, 7.006, 15.069], [0.956, 6.386, 11.739], [4.142, 5.614, 15.924], [5.242, 8.067, 8.574], [7.732, 3.644, 10.252], [5.444, 4.659, 16.112], [3.756, 8.474, 9.145], [8.5, 3.417, 5.032], [6.584, 8.789, 7.952], [1.389, 2.984, 17.368], [0.032, 5.499, 12.734], [1.533, 9.385, 6.971], [3.312, 3.668, 7.265], [7.314, 9.8, 9.0], [3.73, 2.498, 13.306], [0.505, 9.265, 9.364], [5.182, 1.82, 7.707], [9.651, 0.147, 15.291], [8.06, 2.875, 12.693], [4.359, 3.301, 12.048], [1.046, 8.33, 8.15], [0.886, 9.671, 11.946], [8.405, 9.583, 22.434], [4.907, 0.518, 23.961], [4.67, 4.811, 12.491], [1.013, 0.847, 17.861], [1.442, 9.18, 20.343], [5.029, 5.204, 18.72], [8.397, 9.325, 20.127], [4.63, 6.739, 19.923], [9.977, 2.819, 19.877], [10.152, 5.45, 22.152], [1.401, 4.331, 22.438], [3.155, 0.195, 22.149], [3.153, 5.442, 22.143], [8.639, 5.299, 16.499], [10.155, 0.2, 22.141], [4.747, 1.66, 16.334], [1.708, 4.912, 18.449], [6.655, 6.918, 23.534], [1.403, 0.517, 23.962], [5.21, 4.119, 20.391], [4.933, 0.266, 17.879], [1.4, 2.959, 23.912], [1.076, 1.511, 19.796], [8.327, 4.099, 20.331], [4.9, 2.96, 23.916], [8.286, 5.49, 18.771], [3.153, 2.916, 21.956], [3.427, 5.762, 17.417], [6.625, 2.599, 19.872], [8.402, 5.77, 23.968], [1.814, 7.17, 12.911], [1.377, 3.996, 20.286], [1.494, 6.786, 19.323], [2.962, 0.745, 18.318], [10.154, 8.173, 21.955], [6.654, 8.172, 21.951], [6.558, 8.074, 19.803], [10.155, 6.92, 23.54], [4.904, 5.769, 23.957], [10.064, 4.388, 18.483], [10.155, 2.924, 21.954], [8.345, 1.505, 20.083], [3.155, 6.915, 23.531], [3.154, 8.168, 21.947], [10.156, 1.667, 23.536], [6.656, 0.199, 22.144], [6.655, 1.665, 23.539], [3.021, 2.27, 19.925], [10.315, 9.797, 18.383], [8.405, 0.517, 23.962], [1.404, 9.582, 22.433], [3.154, 1.665, 23.54], [10.209, 8.179, 19.725], [0.734, 5.458, 16.585], [8.404, 8.212, 23.907], [3.132, 8.117, 19.798], [4.903, 8.21, 23.905], [8.406, 2.959, 23.909], [4.904, 4.327, 22.437], [6.655, 5.446, 22.146], [8.404, 4.334, 22.439], [4.843, 9.27, 20.29], [6.706, 1.439, 18.012], [6.592, 6.567, 18.381], [1.406, 8.21, 23.906], [4.906, 9.581, 22.433], [4.892, 1.495, 19.772], [8.292, 0.127, 18.404], [1.406, 5.769, 23.963], [2.42, 8.169, 15.397], [6.649, 2.92, 21.958], [8.496, 6.868, 20.146], [8.538, 10.3, 16.386], [1.185, 5.846, 14.466], [6.737, 3.991, 18.325], [9.874, 3.725, 12.714], [3.029, 5.167, 14.87], [1.785, 9.301, 13.71], [3.416, 3.77, 18.727], [7.175, 5.08, 15.163], [6.247, 2.864, 16.676], [3.617, 8.61, 17.854], [6.546, 9.443, 18.306], [9.592, 7.168, 17.902], [9.587, 1.904, 18.001], [4.414, 0.812, 14.505], [4.756, 7.12, 15.758], [0.222, 1.246, 15.932], [4.596, 9.748, 15.931], [2.349, 0.633, 14.349], [10.183, 3.317, 16.464], [1.757, 2.361, 13.59]]}, "structure_after_r2SCAN": {"cell_angstrom": [10.5, 10.5, 29.0], "elements": "O O Si O Si Si Si O O O O Si O O O O O O O Si O Si O Si O Si Si O O Si O Si O O O O O Si O O Si O Si Si O O Si O O O O Si Si O O O Si O Si O O O O O O O O Si O Si Si O Hf O O Hf O Hf O O Hf O Hf O O O O O Hf Hf O O Hf O O O O Hf O O Hf O O O O O O O Hf Hf O O O O Hf O Hf O Hf Hf O O Hf Hf Hf O O Hf O O Hf O Hf O O O O Hf O Hf O O O O O Zr O Mg O Zr O Mg Mg O O O O Zr O O O O Zr Mg", "tags": "01110001101101101001010101101101101111000100010111111011000110001001110122111111122221211221121121211211112212212122222112221121222221112211212111111111111111111111", "positions_angstrom": [[1.367, 3.552, 9.063], [3.326, 3.168, 10.781], [6.914, 4.852, 9.574], [6.196, 1.166, 13.93], [2.68, 0.043, 7.268], [1.785, 3.06, 7.566], [7.221, 2.867, 5.951], [4.043, 9.505, 13.095], [8.864, 9.222, 11.042], [1.906, 1.447, 7.5], [6.205, 9.435, 11.422], [4.877, 8.661, 11.981], [5.672, 4.278, 8.655], [8.812, 0.659, 13.985], [5.308, 7.258, 12.623], [3.459, 10.0, 8.614], [7.784, 2.75, 15.356], [0.466, 3.497, 6.641], [2.461, 7.602, 8.593], [7.656, 1.766, 14.049], [6.526, 1.433, 5.55], [9.724, 6.116, 16.538], [8.234, 2.994, 7.304], [7.501, 9.947, 10.599], [9.153, 5.465, 6.574], [5.882, 5.768, 12.354], [7.236, 2.454, 11.268], [6.089, 9.77, 6.784], [7.732, 1.021, 10.821], [3.675, 8.062, 16.209], [8.081, 5.749, 8.892], [10.439, 8.921, 10.835], [0.917, 2.926, 11.766], [5.876, 3.805, 6.164], [0.286, 3.518, 14.5], [0.052, 7.296, 10.875], [6.3, 5.735, 10.77], [1.802, 3.681, 10.619], [10.291, 7.312, 7.887], [7.688, 7.738, 7.362], [4.943, 3.433, 7.475], [-0.011, 9.26, 14.595], [8.811, 6.591, 7.695], [9.366, 3.856, 6.421], [3.839, 0.305, 6.12], [3.834, 8.412, 10.747], [5.399, 0.698, 6.516], [5.666, 2.488, 11.497], [1.794, 5.296, 10.865], [7.033, 5.368, 13.368], [9.949, 6.761, 15.117], [0.919, 6.302, 11.751], [4.029, 5.298, 15.909], [5.242, 8.067, 8.574], [7.73, 3.606, 10.27], [5.339, 4.344, 16.062], [3.756, 8.474, 9.145], [8.5, 3.417, 5.032], [6.584, 8.789, 7.952], [1.25, 2.66, 17.324], [-0.018, 5.409, 12.729], [1.533, 9.385, 6.971], [3.312, 3.668, 7.265], [7.314, 9.8, 9.0], [3.687, 2.351, 13.282], [0.505, 9.265, 9.364], [5.182, 1.82, 7.707], [9.511, -0.152, 15.226], [8.035, 2.723, 12.715], [4.327, 3.198, 12.057], [1.046, 8.33, 8.15], [0.872, 9.591, 11.952], [8.274, 9.135, 22.417], [4.776, 0.07, 23.944], [4.634, 4.712, 12.504], [0.873, 0.516, 17.788], [1.319, 8.786, 20.33], [4.894, 4.813, 18.715], [8.27, 8.925, 20.096], [4.476, 6.331, 19.907], [9.851, 2.426, 19.85], [10.021, 5.003, 22.136], [1.27, 3.884, 22.421], [3.024, -0.253, 22.133], [3.022, 4.994, 22.126], [8.537, 4.968, 16.496], [10.024, -0.248, 22.125], [4.65, 1.378, 16.35], [1.578, 4.542, 18.433], [6.524, 6.47, 23.518], [1.272, 0.069, 23.946], [5.074, 3.693, 20.367], [4.811, -0.073, 17.856], [1.269, 2.511, 23.895], [0.949, 1.132, 19.732], [8.19, 3.686, 20.312], [4.769, 2.512, 23.899], [8.158, 5.113, 18.782], [3.022, 2.468, 21.939], [3.314, 5.396, 17.399], [6.507, 2.198, 19.848], [8.271, 5.323, 23.952], [1.76, 7.058, 12.939], [1.252, 3.59, 20.263], [1.366, 6.411, 19.3], [2.827, 0.411, 18.247], [10.022, 7.726, 21.938], [6.523, 7.724, 21.935], [6.434, 7.698, 19.777], [10.024, 6.473, 23.524], [4.773, 5.321, 23.94], [9.94, 4.032, 18.472], [10.024, 2.476, 21.938], [8.226, 1.099, 20.06], [3.024, 6.468, 23.514], [3.023, 7.72, 21.93], [10.024, 1.219, 23.519], [6.525, -0.249, 22.128], [6.524, 1.217, 23.523], [2.889, 1.886, 19.887], [10.204, 9.447, 18.36], [8.274, 0.069, 23.945], [1.273, 9.134, 22.417], [3.023, 1.217, 23.523], [10.089, 7.808, 19.715], [0.616, 5.188, 16.597], [8.272, 7.764, 23.891], [3.007, 7.726, 19.779], [4.772, 7.762, 23.888], [8.275, 2.511, 23.893], [4.772, 3.879, 22.42], [6.524, 4.999, 22.129], [8.273, 3.886, 22.423], [4.716, 8.861, 20.282], [6.607, 1.076, 17.98], [6.465, 6.188, 18.39], [1.275, 7.763, 23.89], [4.774, 9.133, 22.417], [4.764, 1.096, 19.723], [8.18, -0.251, 18.365], [1.275, 5.322, 23.947], [2.287, 7.88, 15.382], [6.518, 2.472, 21.942], [8.368, 6.464, 20.164], [8.429, 9.952, 16.334], [1.098, 5.72, 14.496], [6.612, 3.62, 18.307], [9.827, 3.631, 12.698], [2.895, 4.886, 14.852], [1.739, 9.148, 13.701], [3.284, 3.4, 18.711], [7.075, 4.813, 15.154], [6.184, 2.535, 16.655], [3.518, 8.274, 17.836], [6.418, 9.082, 18.287], [9.435, 6.832, 17.933], [9.457, 1.558, 17.974], [4.32, 0.631, 14.503], [4.623, 6.813, 15.747], [0.041, 0.982, 15.865], [4.439, 9.469, 15.888], [2.265, 0.495, 14.362], [10.038, 3.032, 16.426], [1.711, 2.253, 13.594]]}, "run_times": ["melt and quench of 2 cells with the learned potential PET-MAD, 64 runs (164 atoms): 2,145 to 4,724 s each on 4 vCPUs (AMD EPYC, Intel Xeon).", "r²SCAN relaxation, 127 runs (164 atoms): 98 to 1,416 s each on 16 vCPUs (AMD EPYC, Intel Xeon).", "HSE06 single point, 4 runs (164 atoms): 370 to 740 s each on 16 vCPUs (AMD EPYC, Intel Xeon)."]}